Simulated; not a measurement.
{"formula": "SrBe3O4", "space_group": "P-62c", "property": "point defect", "of": {"defect": "interstitial Be"}, "method": {"name": "HSE06 supercell at one k-point, with the atoms held where r²SCAN left them after a search in PBEsol, and corrected for its size", "program": "VASP 6.6.1, with our DFT code for the band gap and the permittivities, and pydefect 0.10.1 for the correction"}, "notes": ["Charges from +2 to −2 were calculated, in a supercell of 112 atoms whose images lie 10.0 Å apart. There, at one mean-value k-point, away from Γ, VASP relaxed eleven defect structures with PBEsol, and then, with r²SCAN, the best at each charge that the defect held. A relaxation stops, often at its first step in the second functional, once it is predicted to gain under 4 meV more in the first or 8 meV in the second, and that gain is counted. One that runs out of steps may have up to 50 meV left. The size correction (after Kumagai and Oba) uses a static permittivity of 8.0 to 8.8 by axis.", "Each charge's spin was chosen at a k-point that splits degenerate levels, and in PBEsol unless another came close there, so a higher one may be the true one. Only its likeliest places were calculated, so a lower one may have been missed. Only the nearest neighbours are listed, so longer bonds may be left out.", "The remaining notes are on the crystal's structure and ground state.", "The gap in r²SCAN is typically 20 to 30% too narrow, by our tests."], "caution": "Some of these results are doubtful; see the notes after them.", "structure": {"cell": {"a": 4.587, "c": 8.917}, "sites": [["Sr", "2c", "1/3", "2/3", 0.25], ["Be", "2a", 0, 0, 0], ["Be", "4f", "1/3", "2/3", 0.5711], ["O", "2d", "2/3", "1/3", 0.25], ["O", "6g", 0.3344, 0, 0]], "relaxed_in": "r²SCAN", "starting_structure": "a measured one from the Crystallography Open Database"}, "values": {"host_band_gap_eV": 5.72, "stable_charges": [2, 1, 0, -1], "transition_levels": [{"charges": "+2/+1", "above_valence_band_eV": 3.47, "below_conduction_band_eV": 2.26}, {"charges": "+1/0", "above_valence_band_eV": 3.9, "below_conduction_band_eV": 1.82}, {"charges": "0/-1", "above_valence_band_eV": 5.36, "below_conduction_band_eV": 0.37}]}, "ground_state": {"method": "r²SCAN", "program": "our DFT code", "energy_above_hull_meV_per_atom": 0, "magnetic_order": "none"}, "notes_on_the_results": {"notes": ["VASP then ran HSE06 on four of the defect's structures and on the perfect cell, with the atoms held. Those are the states that were stable in r²SCAN or might become so, and the hybrid hasn't tested any other charge. The valence-band top is the perfect cell's highest level, moved by r²SCAN's step from its k-point to the true top, and the gap of 5.7 eV is HSE06's by our DFT code.", "As the Fermi level rises through the gap, the defect's charge goes from +2 to +1, then 0, then −1. (+2/+1) lies 3.47 eV above the valence-band top and 2.26 eV below the conduction-band bottom. (+1/0) lies 3.90 eV above the valence-band top and 1.82 eV below the conduction-band bottom. (0/−1) lies 5.36 eV above the valence-band top and 0.37 eV below the conduction-band bottom.", "Counting from the valence-band top, the study from r²SCAN's energies, in the same gap, has (+2/+1) at 3.45 eV; (+1/0) at 4.05 eV; (0/−1) at 5.36 eV.", "At a charge of +2, it has 3 O at 1.55 to 1.66 Å, and one O atom has moved 1.1 Å towards it. At a charge of +1, with one unpaired electron and 55% of the atoms' spin on one Be, it has 2 O at 1.50 to 1.58 Å. At a charge of 0, it has 2 O at 1.53 to 1.66 Å. At a charge of −1, with one unpaired electron, it has 2 O at 1.54 to 1.67 Å.", "At a charge of −1 the defect has more electrons than its kind usually holds. The extra electrons may be trapped on the host's atoms beside it, and no run shows whether they would be lower if trapped far away.", "HSE06 often makes so wide a gap too narrow, by a few tenths of an eV or, in the widest, by over 2 eV, so levels may lie further from one edge or both than is given, and one just inside the true gap may be missed."], "on_the_method": {"known_error": "This sort of defect wasn't checked systematically, but donors' levels deeper than 0.1 eV were 0.3 eV from measured ones on average, and anion vacancies' 0.5 eV."}}, "run_times": {"this_property": ["Our DFT code, r²SCAN single point (16 atoms, 75 k-points): 10 s on 4 vCPUs (AMD EPYC).", "Our DFT code, HSE06 single point with band energies (16 atoms, 48 k-points, bands at 1 k-point): 12 s on 16 vCPUs (AMD EPYC).", "Our DFT code, r²SCAN single point with band energies (16 atoms, 196 k-points, bands at 4 k-points): 14 s on 4 vCPUs (Intel Xeon).", "Our DFT code, r²SCAN DFPT Γ-point phonons, permittivity and Born charges with their ground state (16 atoms, 75 k-points, further k-points of its own for the field's response): 21 s on 16 vCPUs (AMD EPYC).", "pydefect, finite-size charge corrections, 16 runs: 2 to 3 s each on 4 vCPUs, summing to 36 s.", "Its runs, timed or not, include those on the perfect crystal, and the semilocal search for the defect's structures."]}}